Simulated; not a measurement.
{"formula": "Sr5Bi2O2", "space_group": "P4/mmm", "property": "surface energy and band edges", "of": {"face": "(0 0 1)", "termination": "half a plane of Bi, with 2 Sr at 2.21 Å beneath it as cut"}, "method": {"name": "r²SCAN+rVV10 on a slab, with HSE06 for the band edges that are marked so", "program": "dft", "known_error": "In our tests on ten faces, ionisation energies were on average 0.4 eV off in HSE06 and 0.8 in r²SCAN, and up to 1.1 and 1.7 too low (MgO), and seven faces' affinities 0.3 and 0.4 eV off on average, and up to 0.9 and 1.2; the surface energy is untested."}, "notes": ["The band edges are the crystal's own, and leave out the face's states in the gap.", "The cut leaves half of one plane on each side, and a face that ends in a whole plane can have very different values.", "The cut breaks 15.6 Sr–Bi (3.36 Å) bonds per nm², for the two new faces together.", "The slab is bare and stoichiometric. A learned potential (PET-OMat) chose its cut and starting positions, from which r²SCAN+rVV10 relaxed it, with its middle held. A reconstruction may have been missed.", "The remaining notes are on the crystal's structure and ground state.", "The ground state's two gaps alone don't show whether spin–orbit coupling has inverted the bands.", "Without spin–orbit coupling, the gap in r²SCAN+rVV10 of a compound of Pb, Bi or Po can be far wider than the real one, as it is in PbTe and Bi₂Te₃.", "With spin–orbit coupling a gap in r²SCAN+rVV10 is usually too narrow, unless the bands are inverted, so it needn't be nearer the real one than the gap without."], "caution": "Some of these results are doubtful; see the notes after them.", "values": {"surface_energy_J_per_m2": 1.18, "ionisation_energy_eV": 5.4, "electron_affinity_eV": 4.45, "ionisation_energy_hse06_eV": 5.52, "electron_affinity_hse06_eV": 4.33, "gap_at_face_eV": 0.5, "filled_surface_states_above_valence_top_eV": 0.24, "empty_surface_states_below_conduction_bottom_eV": 0.22, "tensile_surface_stress_averaged_over_directions_N_per_m": 0.3, "outer_atoms_move_out_from_slab_middle_A": {"Bi": -0.06}}, "structure": {"cell": {"a": 5.063, "c": 10.015}, "sites": [["Sr", "1a", 0, 0, 0], ["Sr", "4i", 0, 0.5, 0.2794], ["Bi", "1c", 0.5, 0.5, 0], ["Bi", "1d", 0.5, 0.5, 0.5], ["O", "2g", 0, 0, 0.2404]], "relaxed_in": "r²SCAN+rVV10", "starting_structure": "a calculated one from the Alexandria database", "slab": {"atoms": 54, "thickness_A": 30.0, "surface_cell": {"a": 7.16, "b": 7.16, "gamma": 90.0}}}, "ground_state": {"method": "r²SCAN+rVV10", "program": "dft", "energy_above_hull_meV_per_atom": 61, "magnetic_order": "none"}, "notes_on_the_results": {"notes": ["The values leave out spin–orbit coupling, which takes the crystal's gap from 0.96 to 0.45 eV, and can move both band edges. If it inverts the bands, the real face may have states that cross the gap.", "Another cut of this face, which the learned potential puts about as low or lower, wasn't calculated to the end or failed a check."]}, "run_times": {"this_property": ["The learned potential PET-OMat, first guess at the structure, which DFT may not use (9 atoms): 9 s on 4 vCPUs (AMD EPYC).", "The learned potential PET-OMat, screening and relaxations of candidate slabs, 4 runs (at most 128 atoms): from 37 s (1 face) to 6.3 min (12 faces) on 16 vCPUs (AMD EPYC), summing to 8.3 min.", "r²SCAN+rVV10 single point, 14 runs: from 11 s (9 atoms, 836 k-points) to 2.0 min (45 atoms, 44 k-points, cell with vacuum) on 16 vCPUs, summing to 10 min.", "r²SCAN+rVV10 single point, 3 runs: from 13 s (9 atoms, 126 k-points) to 28 s (18 atoms, 4×4×4 k-mesh) on 4 vCPUs, summing to 54 s.", "r²SCAN+rVV10 single point, 6 runs: from 14 s (9 atoms, 120 k-points) to 2.8 min (54 atoms, 6 k-points, cell with vacuum) on 4 vCPUs, summing to 6.6 min.", "r²SCAN+rVV10 single point (18 atoms, 72 k-points): 11 s on 16 vCPUs (AMD EPYC).", "r²SCAN+rVV10 relaxation in a fixed cell, 2 runs (54 atoms, 6 k-points, cell with vacuum): 46 s (5 steps) and 66 s (6 steps) on 16 vCPUs (AMD EPYC).", "r²SCAN+rVV10 relaxation in a fixed cell, 4 runs (cell with vacuum): from 37 s (36 atoms, 16 k-points, 4 steps) to 1.9 min (90 atoms, 6 k-points, 7 steps) on 16 vCPUs (AMD EPYC), summing to 5.0 min.", "r²SCAN+rVV10 single point with band energies, 3 runs (cell with vacuum): from 45 s (54 atoms, 16 k-points, bands at 10 k-points) to 2.8 min (90 atoms, 6 k-points, bands at 12 k-points) on 16 vCPUs (AMD EPYC), summing to 6.2 min.", "r²SCAN+rVV10 single point with band energies (9 atoms, 64 k-points, bands at 1 k-point): 9 s on 4 vCPUs (AMD EPYC).", "HSE06 single point (9 atoms, 64 k-points): 14 s on 16 vCPUs (AMD EPYC).", "HSE06 single point, 3 runs (cell with vacuum): from 1.7 min (36 atoms, 9 k-points) to 3.4 min (54 atoms, 4 k-points) on 16 vCPUs (AMD EPYC), summing to 6.9 min.", "Together these used 11 vCPU-hours.", "These runs were for 6 cuts of its faces together."]}}